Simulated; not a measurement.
{"formula": "Ba2MnPuO6", "space_group": "Fm-3m", "property": "magnetic ground state among collinear orders", "method": {"name": "r²SCAN+U (U = 1.7 eV on Mn and 1 eV on Pu)", "program": "dft", "known_error": "On oxides and halides with a U in our tests, it told rightly whether a magnet has a net moment or is an antiferromagnet in 158 of 184, missed measured ordered moments by 0.3 μB on average, and gave an order to 10 of 11 that really have none."}, "notes": ["The moments are spins alone, and a site's is that within a sphere whose radius is about 0.4 of its atom's shortest bond.", "The values with spin–orbit coupling rest on a further run, with no atom moved and the spins started along c. All the others leave it out. A small change in an actinide's spin doesn't show that the coupling matters little.", "The moments on plutonium are the spins alone, without the orbital moment, which opposes the spin and is usually as large or larger. The real moments on plutonium, and their order, may be quite different, or they may vanish.", "In our tests on oxides, the gap in r²SCAN with a U missed measured ones by 0.5 eV on average, and was about as often too wide as too narrow.", "With spin–orbit coupling a gap in r²SCAN+U is usually too narrow, so it needn't be nearer the real one than the gap without."], "caution": "Some of these results are doubtful; see the notes after them.", "structure": {"cell": {"a": 8.284}, "sites": [["Ba", "8c", 0.25, 0.25, 0.25], ["Mn", "4a", 0, 0, 0], ["Pu", "4b", 0.5, 0.5, 0.5], ["O", "24e", 0.234, 0, 0]], "relaxed_in": "r²SCAN+U (U = 1.7 eV on Mn and 1 eV on Pu)", "starting_structure": "a calculated one from the Materials Project"}, "values": {"magnetic_order": "antiferromagnetic", "kind_of_order_is_decided_in_this_method": true, "net_moment_μB_per_formula_unit": 0.0, "site_moments_μB": {"Mn": [2.76, -2.76], "Pu": [3.44, -3.44], "O": [0.05, -0.05, 0.02, -0.02]}, "with_spin_orbit": {"sizes_of_spin_moments_μB": {"Mn": 2.8, "Pu": 3.24}}, "without_it_on_the_same_k_points": {"sizes_of_spin_moments_μB": {"Mn": 2.76, "Pu": 3.44}}, "list_of_orders": [{"order": "the ground state's order (spins opposed in 1/3 of the Mn–Pu pairs at 4.14 Å)", "energy_meV_per_magnetic_atom": -24}, {"order": "spins opposed in 2/3 of the Mn–Pu pairs at 4.14 Å", "energy_meV_per_magnetic_atom": -18.3}, {"order": "Mn opposed to Pu (spins opposed in all of the Mn–Pu pairs at 4.14 Å)", "energy_meV_per_magnetic_atom": -9.9}, {"order": "spins opposed in half of the Mn–Pu pairs at 4.14 Å", "energy_meV_per_magnetic_atom": -7.1}, {"order": "parallel spins", "energy_meV_per_magnetic_atom": 0}]}, "ground_state": {"method": "r²SCAN+U", "program": "dft", "energy_above_hull_meV_per_atom": 25}, "notes_on_the_results": {"notes": ["By their coarse meshes of k-points, the list's energies can be several meV off.", "Spins are opposed in 1/3 of the Mn–Pu pairs at 4.14 Å and in 2/3 of the Mn–Mn pairs at 5.86 Å. The spins form alternating (100) layers, 4.1 Å apart. The pairs that O bridges at over 140° are Mn–O–Pu at 4.14 Å (180°), 1/3 opposed.", "This is the lowest state found from five collinear starts. The list's distances and energies, per Mn or Pu atom, are from rougher runs with fewer k-points, on the structure relaxed from parallel spins. With the two compared states relaxed and with the full k-points, this state lies 30 meV per Mn or Pu atom below parallel spins.", "An order of the f orbitals shifts atoms by up to 0.05 Å, which is averaged out in the structure that is given. Before that averaging, Mn has 6 O (2 at 1.92 and 4 at 1.95 Å).", "The electrons with a U may settle in several states, and this is the lowest that a search found in this cell. The orbitals with a U have less symmetry than the starting structure, and the atoms were free to follow. A run that starts from free atoms' orbitals, with high parallel spins, ends instead in a metal. That lies 51 meV per atom above the lowest state that a search of the orbitals finds, with both on a starting guess that a learned potential had relaxed and DFT hadn't."]}}